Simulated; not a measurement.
{"series": "Loss of C4H6 from Ir(C4H6)Z as a neutral molecule, in the gas", "what_changes": "the ligand Z, which stays", "about": "These values are gathered from the members' own records, and the series may have further members that aren't given here. A pair of members is compared in the methods that have both. The methods disagree on it if two put it in opposite orders, each by more than any stated margin, and it's otherwise too close to tell if one is within that margin. Signs are counted likewise. A percentage is null where the mean size is within the margin. Agreement between methods doesn't show that they're right.", "quantities": [{"quantity": "the reaction's enthalpy at 298 K, in kJ/mol", "methods_and_checks": ["Single points, in Gaussian bases, on PBE0-D3(BJ) structures, with shared vibrational and spin–orbit terms. CCSD(T) is in a triple-zeta basis, with MP2's correction to quadruple zeta. A member may never have been made. The check that follows covers only the members that are marked as within it. On 25 measured binding enthalpies of neutral ligands (mostly CO on transition metals, and amines and ethers on group 13), ωB97M-V is off by a mean of 13 kJ/mol (12%), and misses the marks that were set beforehand."], "members": [{"member": "IrCp(C4H6) (Z = Cp)", "ωB97M-V": 450.8, "PBE0-D3(BJ)": 462.7, "r²SCAN-D4": 450.4, "ωB97M(2)": 492.3, "CCSD(T)": 464.7}, {"member": "Ir(MeCp)(C4H6) (Z = MeCp, methylcyclopentadienyl)", "ωB97M-V": 454.0, "PBE0-D3(BJ)": 463.6, "r²SCAN-D4": 448.9, "ωB97M(2)": 493.7, "CCSD(T)": 465.4}, {"member": "Ir(acac)(C4H6) (Z = acac, acetylacetonato)", "ωB97M-V": 399.7, "PBE0-D3(BJ)": 410.5, "r²SCAN-D4": 407.9, "ωB97M(2)": 430.0, "CCSD(T)": 410.2}], "agreement": {"margin": 4.0, "all methods": {"on_each_member's_sign": {"agree": 3, "disagree": 0}, "on_each_pair's_order": {"agree": 2, "disagree": 0, "too_close_to_tell": 1}}, "PBE0-D3(BJ) against ωB97M-V": {"on_each_member's_sign": {"agree": 3, "disagree": 0}, "on_each_pair's_order": {"agree": 2, "disagree": 0, "too_close_to_tell": 1}, "mean_difference": 10.8, "mean_absolute_difference_as_percent_of_the_mean_size": 2.5, "mean_absolute_difference_in_changes_between_members_as_percent_of_their_mean_size": 4.2}, "r²SCAN-D4 against ωB97M-V": {"on_each_member's_sign": {"agree": 3, "disagree": 0}, "on_each_pair's_order": {"agree": 2, "disagree": 0, "too_close_to_tell": 1}, "mean_difference": 0.9, "mean_absolute_difference_as_percent_of_the_mean_size": 1.1, "mean_absolute_difference_in_changes_between_members_as_percent_of_their_mean_size": 24.5}, "ωB97M(2) against ωB97M-V": {"on_each_member's_sign": {"agree": 3, "disagree": 0}, "on_each_pair's_order": {"agree": 2, "disagree": 0, "too_close_to_tell": 1}, "mean_difference": 37.2, "mean_absolute_difference_as_percent_of_the_mean_size": 8.5, "mean_absolute_difference_in_changes_between_members_as_percent_of_their_mean_size": 20.6}, "CCSD(T) against ωB97M-V": {"on_each_member's_sign": {"agree": 3, "disagree": 0}, "on_each_pair's_order": {"agree": 2, "disagree": 0, "too_close_to_tell": 1}, "mean_difference": 11.9, "mean_absolute_difference_as_percent_of_the_mean_size": 2.7, "mean_absolute_difference_in_changes_between_members_as_percent_of_their_mean_size": 6.3}}}]}